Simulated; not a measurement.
{"material": "amorphous La₉₀Zr₁₀ oxide", "nominal_atomic_percent": {"La": 35.29, "O": 60.78, "Zr": 3.92}, "how_its_cells_were_made": "The learned potential PET-MAD-S 1.6 cooled 6 melts of about 102 atoms (starting temperature 3600 to 4200 K) at 80 to 830 K/ps, with its pressure corrected to DFT's, to 45% of their starting temperature, and then to 300 K in a few ps. VASP, in r²SCAN+rVV10 without spin, then relaxed each glass's atoms and volume at 0 K. Springs kept the hot anions from pairing. So fast a quench leaves more disorder than a real glass has, and the composition may really crystallise or unmix.", "cell": "Number 2 of 6. One cell's values scatter about the glass's.", "atoms_in_the_cell": {"La": 36, "O": 62, "Zr": 4}, "structure": {"method": "A learned potential's quench, last relaxed in r²SCAN+rVV10 by our DFT code.", "cubic_cell_side_angstrom": 12.021, "positions_angstrom": {"La": [[2.92, 1.09, 5.59], [0.58, 7.52, 6.2], [3.65, 4.46, 7.18], [4.08, 11.1, 10.85], [10.93, 0.98, 11.39], [9.76, 6.9, 8.68], [8.27, 3.43, 8.16], [3.5, 7.3, 0.67], [2.68, 7.19, 9.22], [4.15, 9.81, 7.01], [6.54, 9.1, 3.52], [9.27, 9.2, 5.89], [0.89, 6.03, 2.68], [7.93, 11.14, 8.85], [2.4, 9.51, 3.58], [4.37, 6.53, 4.08], [6.39, 7.95, 9.74], [8.83, 0.52, 2.84], [10.4, 4.37, 5.23], [0.19, 4.29, 8.35], [8.89, 4.77, 11.38], [10.86, 0.68, 5.92], [9.24, 9.75, 11.92], [2.19, 3.45, 11.4], [6.87, 1.36, 11.96], [4.66, 3.66, 2.13], [6.93, 3.47, 4.47], [5.15, 1.31, 8.33], [10.96, 9.33, 2.94], [8.72, 6.4, 2.79], [5.41, 4.64, 10.14], [4.84, 0.15, 2.83], [0.98, 0.97, 2.54], [11.77, 6.96, 11.63], [6.69, 6.52, 6.66], [0.03, 10.06, 8.96]], "O": [[7.54, 1.32, 7.78], [10.96, 5.84, 6.9], [8.13, 4.67, 6.1], [10.1, 4.48, 9.56], [2.13, 7.19, 4.34], [8.87, 11.28, 6.64], [8.68, 11.99, 0.53], [2.99, 4.66, 9.61], [7.48, 9.67, 10.64], [0.18, 6.7, 9.45], [0.56, 2.39, 9.94], [5.65, 3.57, 8.11], [11.57, 11.32, 1.15], [9.11, 4.1, 3.21], [0.36, 9.43, 4.66], [0.89, 0.68, 4.79], [4.74, 6.52, 8.14], [2.35, 11.07, 1.7], [2.15, 2.52, 7.46], [6.33, 5.31, 2.84], [1.69, 5.79, 0.1], [0.92, 8.5, 1.66], [5.11, 6.72, 11.25], [5.52, 1.58, 5.53], [0.03, 4.15, 3.48], [9.41, 7.15, 11.03], [4.59, 9.35, 9.29], [7.92, 8.39, 7.72], [7.35, 3.23, 10.52], [2.5, 8.96, 11.32], [11.56, 9.25, 11.25], [5.25, 8.29, 5.41], [10.83, 8.75, 7.47], [1.84, 5.81, 7.25], [10.02, 11.32, 10.0], [5.17, 4.88, 5.44], [5.24, 11.75, 0.68], [3.69, 11.03, 4.75], [6.91, 11.3, 4.06], [1.92, 8.81, 7.73], [8.63, 8.74, 2.09], [1.26, 11.51, 10.62], [3.23, 5.47, 2.34], [3.18, 11.94, 7.72], [6.1, 0.21, 10.06], [3.33, 1.35, 10.09], [10.76, 1.7, 3.13], [4.48, 8.47, 2.53], [10.72, 2.87, 6.94], [6.43, 1.93, 2.36], [7.53, 5.77, 9.02], [10.79, 7.01, 3.82], [0.21, 0.05, 7.85], [7.87, 7.58, 4.69], [9.55, 2.69, 0.45], [8.46, 1.66, 5.01], [6.03, 11.19, 7.18], [0.35, 2.55, 0.9], [9.92, 10.95, 4.13], [10.61, 5.38, 1.16], [4.53, 3.38, 11.99], [3.27, 1.85, 3.13]], "Zr": [[10.73, 3.43, 1.98], [7.13, 0.33, 5.88], [1.1, 10.19, 0.26], [1.71, 1.04, 8.87]]}}, "density": {"method": "The volume that VASP's r²SCAN+rVV10 gave after the learned potential's quench.", "known_error": "It was 4% from the measured density (root mean square) in 45 oxide glasses and dense films.", "g_per_cm3": 6.08}, "thermal_conductivity": {"method": "Calculated by the harmonic theory of Allen and Feldman, in r²SCAN+rVV10 without spin, by our plane-wave PAW DFT code. That relaxed the cell's atoms again at its volume, to 0.003 eV/Å, and found its force constants by perturbation theory, at 500 eV and Γ. They were interpolated to 4×4×4 wavevectors, with the long-ranged forces of the Born charges. A mode's diffusivity sums its couplings to the others by the heat flux, and we gave that sum's delta function a Gaussian's standard deviation of 0.78 meV, which is four spacings of the lower half of the modes. The modes have Bose–Einstein statistics, and the structure is frozen at every temperature. Anharmonicity, the long free paths of sound waves, any electrons' heat and a film's interfaces are left out.", "known_error": "It usually reads low, and it failed its check on films. For about 55 bulk oxide glasses at room temperature, it gave a median 0.8 of the measured value, and 0.65 to 1.1 for eight in ten. About a quarter of those were measured as diffusivities, which we multiplied by our own heat capacities. For 19 oxide and nitride films the median was 0.8 too, but that range was 0.5 to 1.6, and it predicted the changes between one laboratory's films no better than assuming none. In–Zn and In–Ga–Zn oxides read 0.45 to 0.75, and no oxide of Hf or Zr could be checked. Other temperatures are nearly unchecked, and the cold values can be much lower still, as Si₃N₄'s was at 100 K.", "at_300_k_w_per_m_k": 0.703, "along_x_y_and_z_at_300_k_w_per_m_k": [0.703, 0.67, 0.736], "by_temperature_w_per_m_k": {"100 K": 0.42, "150 K": 0.545, "200 K": 0.622, "250 K": 0.671, "300 K": 0.703, "400 K": 0.739, "500 K": 0.757, "600 K": 0.768}}, "dielectric_response": {"method": "Perturbation theory in r²SCAN+rVV10 by our DFT code, on a shifted 2×2×2 mesh, with the ions' part from the harmonic modes at Γ. One soft mode can dominate that part in a cell.", "known_error": "These weren't themselves checked against measurements. In 356 oxide cells both constants were a median 2% above those of a method in VASP, whose static constant erred by about 25% against measured oxides. That one was 1.6 to 1.8 times too high for five of nine films with much La or Zr, and only 0.4 to 0.6 of the four highest measured constants, those of Nb₂O₅, SrTa₂O₆, LaLuO₃ and a bismuth borate.", "electronic_dielectric_constant": 4.29, "static_dielectric_constant": 26.8, "mean_born_charges_e": {"La": 4.06, "O": -2.68, "Zr": 5.02}}, "notes_on_the_results": {"remarks": ["2 of the 6 melts showed Bragg peaks at first, and ended amorphous only when cooled again, faster."]}, "run_times": ["r²SCAN+rVV10 relaxation, perturbation theory with a field and Allen–Feldman sums in our DFT code (102 atoms): 763 s on 16 vCPUs (AMD EPYC)."]}